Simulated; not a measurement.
{"formula": "Sc5Re2C7", "space_group": "Cmmm", "property": "electric field gradients and quadrupole couplings", "method": {"name": "r²SCAN", "program": "dft", "known_error": "In our tests on 74 crystals, 83 quadrupole couplings of various elements lay typically 10% from the measured ones, and within 25% four times in five, though small ones can be far off."}, "notes": ["The gradients are for atoms at rest. Vzz is the tensor's principal value of largest size. A coupling is the size of eQVzz/h, for the isotope's tabulated quadrupole moment Q (Stone, IAEA, INDC(NDS)-0833, 2021). A site's number counts its element's sites in the structure's order. The gradients are calculated with harder PAW data than usual, which can change the gradients at elements other than Re by about a tenth.", "Spin–orbit coupling is left out, which can move the gradients at and beside Re. In our tests it moved some heavy elements' by next to nothing, and Bi's in Bi₂Se₃ by over half."], "caution": "Some of these results are doubtful; see the notes after them.", "values": {"sites": {"Sc1": {"Vzz_1e21_V_per_m2": 7.24, "asymmetry": 0.16, "isotope": "45Sc", "quadrupole_coupling_size_MHz": 38.5, "highest_NQR_line_MHz": 8.23}, "Sc2": {"Vzz_1e21_V_per_m2": 2.03, "asymmetry": 0.63, "isotope": "45Sc", "quadrupole_coupling_size_MHz": 10.8, "highest_NQR_line_MHz": 2.22}, "Re": {"Vzz_1e21_V_per_m2": -44.2, "asymmetry": 0.58, "Vzz_axis": "along a", "isotope": "187Re", "quadrupole_coupling_size_MHz": 2071, "highest_NQR_line_MHz": 587}, "C1": {"Vzz_1e21_V_per_m2": -5.5, "asymmetry": 0.23}, "C2": {"Vzz_1e21_V_per_m2": -2.66, "asymmetry": 0.26}, "C3": {"Vzz_1e21_V_per_m2": -0.81, "asymmetry": 0.23}, "C4": {"Vzz_1e21_V_per_m2": 0.65, "asymmetry": 0.86}}}, "structure": {"cell": {"a": 7.772, "b": 13.658, "c": 3.215}, "sites": [["Sc", "2a", 0, 0, 0], ["Sc", "8q", 0.2105, 0.3717, 0.5], ["Re", "4i", 0, 0.2152, 0], ["C", "2b", 0.5, 0, 0], ["C", "4e", 0.25, 0.25, 0], ["C", "4g", 0.3269, 0, 0], ["C", "4j", 0, 0.1191, 0.5]], "relaxed_in": "r²SCAN", "starting_structure": "a calculated one from the Materials Project"}, "ground_state": {"method": "r²SCAN", "program": "dft", "energy_above_hull_meV_per_atom": 0, "magnetic_order": "none"}, "notes_on_the_results": {"notes": ["By Löwdin's projections, Re's d orbitals hold 5.71 electrons, and dxy + dx²−y² − (dxz + dyz)/2 − dz² is +0.09, with z along the axis of Vzz. These counts move charge from anions to cations, so they compare only between sites with like neighbours, and to about 0.03 electron. A positive imbalance makes Vzz more positive, but uneven p orbitals, which aren't counted, often outweigh it.", "At Sc1, Sc2, C1, C2, C3 and C4, a coarser mesh of k-points may change the gradient by up to a quarter, or by 0.04 × 10²¹ V/m² where it is small.", "Where the asymmetry is near 1, Vzz's sign and axis say little."]}, "run_times": {"this_property": ["r²SCAN single point with electric field gradients, 2 runs (14 atoms, 800 eV cutoff): 15 s (540 k-points) and 30 s (1,080 k-points) on 16 vCPUs (AMD EPYC).", "r²SCAN single point (14 atoms, 540 k-points): 12 s on 16 vCPUs (AMD EPYC).", "Together these used 15 vCPU-minutes."]}}